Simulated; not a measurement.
{"formula": "Ti3Ir", "space_group": "Pm-3n", "property": "electric field gradients and quadrupole couplings", "method": {"name": "r²SCAN", "program": "dft", "known_error": "In our tests on 74 crystals, none a known magnet or with a U, 83 quadrupole couplings lay typically 10% from the measured ones, but small ones can be far off, and in four salts with nearly degenerate d orbitals Fe's Mössbauer splittings were mostly 1.6 to 3 times too large."}, "notes": ["The gradients are for atoms at rest. Vzz is the tensor's principal value of largest size. A coupling is the size of eQVzz/h, for the isotope's tabulated quadrupole moment Q (Stone, IAEA, INDC(NDS)-0833, 2021).", "Spin–orbit coupling is left out, which can move the gradients at and beside Ir. In our tests it moved some heavy elements' by next to nothing, and Bi's in Bi₂Se₃ by over half."], "caution": "The crystal's structure or ground state is in some doubt; see the notes after the results.", "structure": {"cell": {"a": 5.004}, "sites": [["Ti", "6c", 0.25, 0, 0.5], ["Ir", "2a", 0, 0, 0]], "relaxed_in": "r²SCAN", "starting_structure": "a measured one from the Crystallography Open Database"}, "values": {"sites": {"Ti": {"Vzz_1e21_V_per_m2": 5.88, "asymmetry": 0.02, "Vzz_axis": "along ⟨100⟩ (towards a neighbouring Ti)", "isotope": "49Ti", "quadrupole_coupling_size_MHz": 35.1, "highest_NQR_line_MHz": 7.52}, "Ir": {"Vzz_1e21_V_per_m2": null}}}, "ground_state": {"method": "r²SCAN", "program": "dft", "energy_above_hull_meV_per_atom": 0, "magnetic_order": "ferrimagnetic", "kind_of_order_is_decided_in_this_method": false}, "notes_on_the_results": {"notes": ["In 10²¹ V/m², Vzz comes out as −0.3 (asymmetry 0.63) at Ir. That isn't given as a value, since this run lacks the harder PAW data that we use for that element.", "The gradients are those of the magnetic state, whose order, uneven filling of the orbitals or slight distortion can give a site a gradient or an asymmetry that the structure's symmetry forbids. Where it makes a site's atoms differ, the largest is given. Vzz runs from +5.65 to +5.88 at Ti. An NQR line leaves out the hyperfine field of that order, which would split it.", "The remaining notes are on the crystal's structure and ground state.", "The magnetic order is undecided, since the lowest states are too close to rank with confidence. DFT often gives a metal weak moments that the real one lacks, so this one's may not be real."]}, "run_times": {"this_property": ["r²SCAN single point with electric field gradients, 2 runs (8 atoms, spin-polarised): 17 s (1,458 k-points) and 43 s (3,456 k-points) on 16 vCPUs (Intel Xeon)."]}}